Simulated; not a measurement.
{"formula": "LaNb3O9", "space_group": "P2_1/m", "property": "surface energy and band edges", "of": {"face": "(0 0 1)", "termination": "2 O, with La at 0.25 Å beneath it as cut"}, "method": {"name": "r²SCAN on a slab, with HSE06 for the band edges that are marked so", "program": "dft", "known_error": "In our tests on ten faces, ionisation energies were on average 0.4 eV off in HSE06 and 0.8 in r²SCAN, and up to 1.1 and 1.7 too low (MgO), and seven faces' affinities 0.3 and 0.4 eV off on average, and up to 0.9 and 1.2; the surface energy is untested."}, "notes": ["The band edges are the crystal's own, and leave out the face's states in the gap.", "The cut breaks 14.4 La–O (2.48 to 2.55 Å) and 9.6 Nb–O (2.24 Å) bonds per nm², for the two new faces together.", "The slab is bare and stoichiometric. A learned potential (PET-OMat) chose its cut and starting positions, from which r²SCAN relaxed it, with its middle held. A reconstruction may have been missed.", "The remaining notes are on the crystal's structure and ground state.", "In a wide-gap oxide of Ti, V, Nb, Ta, Mo or W, the gap in r²SCAN is typically 0 to 15% below the measured edge of absorption, by our tests."], "structure": {"cell": {"a": 5.479, "b": 7.592, "c": 8.216, "beta": 91.99}, "sites": [["La", "2e", 0.033, 0.25, 0.4358], ["Nb", "2a", 0, 0, 0], ["Nb", "4f", 0.4774, 0.0079, 0.7014], ["O", "2e", 0.08, 0.25, 0.9868], ["O", "2e", 0.3599, 0.25, 0.6636], ["O", "2e", 0.4487, 0.25, 0.3105], ["O", "4f", 0.157, 0.5511, 0.7879], ["O", "4f", 0.2692, 0.5357, 0.4658], ["O", "4f", 0.3156, 0.5468, 0.1219]], "relaxed_in": "r²SCAN", "starting_structure": "a calculated one from the Alexandria database", "slab": {"atoms": 78, "thickness_A": 24.6, "surface_cell": {"a": 5.48, "b": 7.59, "gamma": 90.0}}}, "values": {"surface_energy_J_per_m2": 1.33, "ionisation_energy_eV": 6.58, "electron_affinity_eV": 3.51, "ionisation_energy_hse06_eV": 7.3, "electron_affinity_hse06_eV": 3.28, "gap_at_face_eV": 2.71, "filled_surface_states_above_valence_top_eV": 0.36, "tensile_surface_stress_averaged_over_directions_N_per_m": -1.2, "outer_atoms_move_out_from_slab_middle_A": {"O": 0.02}}, "ground_state": {"method": "r²SCAN", "program": "dft", "energy_above_hull_meV_per_atom": 0, "magnetic_order": "none"}, "run_times": {"this_property": ["The learned potential PET-OMat, first guess at the structure, which DFT may not use (26 atoms): 7 s on 4 vCPUs (AMD EPYC).", "The learned potential PET-OMat, screening and relaxations of candidate slabs, 4 runs: from 1.7 min (at most 128 atoms, 1 face) to 9.5 min (at most 128 atoms, 13 faces) on 16 vCPUs (Intel Xeon), summing to 17 min.", "r²SCAN relaxation in a fixed cell, 8 runs (cell with vacuum): from 26 s (52 atoms, 9 k-points, 8 steps) to 2.1 min (156 atoms, 6 k-points, 10 steps) on 16 vCPUs (AMD EPYC), summing to 9.8 min.", "r²SCAN single point, 11 runs (cell with vacuum): from 18 s (52 atoms, 12 k-points) to 84 s (156 atoms, 6 k-points) on 16 vCPUs (AMD EPYC), summing to 6.6 min.", "r²SCAN single point, 4 runs: from 18 s (26 atoms, 36 k-points) to 43 s (52 atoms, 6 k-points, cell with vacuum) on 4 vCPUs (AMD EPYC), summing to 1.8 min.", "r²SCAN single point with band energies, 4 runs (cell with vacuum): from 56 s (78 atoms, 12 k-points, bands at 22 k-points) to 2.6 min (156 atoms, 6 k-points, bands at 14 k-points) on 16 vCPUs (AMD EPYC), summing to 7.1 min.", "r²SCAN single point with band energies, 2 runs (26 atoms, bands at 1 k-point): 13 s (16 k-points) and 15 s (24 k-points) on 4 vCPUs (AMD EPYC).", "HSE06 single point with band energies (26 atoms, 16 k-points, bands at 7 k-points): 39 s on 16 vCPUs (AMD EPYC).", "HSE06 single point, 4 runs (cell with vacuum): from 85 s (52 atoms, 6 k-points) to 1.9 min (78 atoms, 4 k-points) on 16 vCPUs (AMD EPYC), summing to 6.8 min.", "Together these used 13 vCPU-hours.", "These runs were for 4 cuts of its faces together."]}}